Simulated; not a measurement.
{"material": "amorphous SiO₂/largely crystalline HfO₂ with an oxide layer of 50% Nb and 50% Sn", "family": "dipole layers between amorphous silica and largely crystalline hafnia", "design": {"dopant": "Sn", "codopant": "Nb", "share": 50}, "added_cations_1e14_per_cm2": {"Nb": 3.63, "Sn": 3.63}, "method": "Learned potentials made this structure. NEP89 quenched the two films, and PET-MAD relaxed them, and then, with every mass set to 25 u, melted the middle of the stack at 5000 K, held it at 3200 K for 4.5 ps, cooled it to 1400 K in 9 ps and then to 100 K, and relaxed it. r²SCAN at 500 eV (PAW, Γ point, dipole correction) then relaxed it for up to 12 steps, towards 0.12 eV/Å. Atoms tagged 0 stayed where the potentials put them, and those tagged 2 moved as one body. The undoped stacks' and crystalline oxides' values were calculated beforehand in the DFT code, with the same PAW files. A threshold shift is the vacuum step of a blank, which is the same stack with a layer of HfO₂, less this stack's.", "check_against_measurements": "This method missed its check: for six elements, differences between mean shifts were 0.32 V off, where 0.25 was allowed and predicting no change gives 0.44. That supports a large change's direction, and not its size. The other quantities are unchecked. No measured shift was compared for Nb. No measured shift was compared for Sn.", "limits": "There is no silicon channel, gate metal or fixed charge, and the layer was put at the interface by hand. The potentials have no explicit long-range electrostatics. PET-MAD's energies favour large dipoles more than r²SCAN's do, so it probably exaggerates differences between layers. The slab's free faces can set its gap. The melt's height is fixed by an assumed volume for each oxide, which the added thickness mostly repeats.", "note": "This is one small glass. Its step scatters from glass to glass by 0.6 to 1.2 V, depending on the layer, so only the mean of many is a prediction. A state's shares are as the DFT code divides it among the atoms, and another division would give other shares.", "zero_of_the_shifts": "The blank only adds HfO₂ to HfO₂, which should shift nothing, yet its vacuum step lies 0.26 ± 0.05 V from that of the stack with no layer, for an unknown cause. So the zero of these shifts is unsure by about that much, and those from the blank were mostly more negative than the measured ones. This layer's mean shift is negative from the blank and positive from the stack with no layer, so the calculation doesn't show which way it moves a threshold.", "threshold_shift_of_all_cells_V": {"mean": -0.095, "standard_error": 0.073, "cells": 119, "mean_from_the_stack_with_no_layer": 0.182}, "r2SCAN": {"vacuum_step_hafnia_less_silica_eV": -1.291, "slab_gap_eV": 3.222, "highest_filled_state_shares": {"Si": 0.0, "O": 0.95, "Hf": 0.04, "Sn": 0.0, "Nb": 0.01}, "lowest_empty_state_shares": {"Si": 0.03, "O": 0.34, "Hf": 0.01, "Sn": 0.05, "Nb": 0.58}, "threshold_shift_V": -0.574, "largest_force_left_eV_per_angstrom": 3.076, "dopants": {"Nb": {"effective_coordination_number": 4.67, "oxygen_bond_angstrom": 1.924, "share_of_its_oxygens_on_Si": 0.33, "share_of_its_oxygens_on_Hf": 0.56}, "Sn": {"effective_coordination_number": 4.97, "oxygen_bond_angstrom": 2.02, "share_of_its_oxygens_on_Si": 0.29, "share_of_its_oxygens_on_Hf": 0.59}}, "Si_O_Si_bridges": 40, "oxygens_on_one_Si": 16, "O_O_bonds": 0}, "structure_from_the_learned_potentials": {"cell_angstrom": [10.5, 10.5, 30.0], "elements": "Si O O O O Si O Si O O O O O O O O Si O O O O Si Si O Si Si Si Si O O O O O O O O O Si O O O Si Si O O O Si O Si Si Si Si O O Si O O O O O O O Si Si O O Si Si O Si O O O O O O O Hf O O O O O O Hf Hf Hf Hf Hf Hf Hf O O Hf Hf Hf Hf Hf Hf Hf Hf Hf Hf O O O O O Hf O O O Hf O O Hf O O O O O O O O O O O O O Hf O O Hf O O O O O Hf O O O O O Sn Sn O O O O O O Nb O Sn O O Sn O O O O O Nb O O O O Nb Nb", "tags": "00000110011001011111111110001000100000011011111001110100100101001111111022111212111212111222212111111221221221112122111222122212221122221112211211111111111111111111111111", "positions_angstrom": [[9.438, 1.567, 7.609], [3.667, 6.087, 7.769], [10.252, 8.343, 5.989], [7.912, 2.169, 7.762], [0.241, 3.894, 8.89], [2.367, 7.912, 13.74], [5.626, 2.854, 11.745], [0.986, 3.529, 7.517], [6.335, 0.138, 7.524], [6.472, 6.182, 12.191], [4.687, 0.376, 11.439], [3.45, 8.221, 9.292], [4.907, 9.695, 5.632], [1.322, 1.863, 11.249], [9.073, 8.654, 8.488], [1.81, 8.52, 17.428], [2.131, 5.304, 11.83], [7.284, 0.757, 11.503], [1.29, 5.667, 10.498], [9.806, 3.076, 17.022], [3.155, 9.095, 12.921], [6.154, 7.276, 11.048], [8.764, 0.7, 12.127], [2.252, 6.589, 12.779], [10.371, 5.082, 9.92], [6.342, 1.71, 7.879], [2.511, 9.424, 8.702], [1.383, 8.343, 6.192], [8.916, 6.21, 13.21], [2.467, 2.821, 7.639], [5.47, 8.047, 7.572], [5.261, 2.635, 7.063], [9.127, 2.169, 12.686], [9.355, 0.16, 6.829], [1.267, 4.969, 6.843], [10.402, 2.577, 6.753], [9.43, 6.233, 9.229], [3.481, 10.419, 6.044], [10.253, 1.352, 9.003], [1.723, 10.249, 9.828], [5.33, 6.589, 9.832], [2.72, 5.62, 6.522], [4.414, 3.619, 12.477], [9.542, 4.463, 11.167], [5.906, 1.75, 9.447], [5.437, 8.468, 11.838], [1.743, 2.456, 12.714], [7.583, 8.795, 6.243], [6.082, 9.27, 6.708], [5.866, 1.42, 11.02], [4.628, 9.674, 12.558], [9.019, 7.7, 9.798], [2.229, 6.995, 5.758], [9.868, 0.156, 11.103], [9.071, 9.065, 6.9], [2.196, 9.582, 5.473], [8.575, 8.242, 14.81], [1.453, 8.596, 7.798], [3.56, 4.339, 5.856], [7.518, 7.822, 10.39], [3.37, 10.364, 7.684], [9.97, 8.001, 11.092], [4.518, 7.212, 8.581], [3.714, 2.834, 6.542], [8.989, 10.091, 13.313], [6.732, 6.29, 14.94], [10.484, 6.006, 17.851], [7.319, 5.826, 13.504], [3.343, 2.474, 12.909], [0.582, 0.806, 10.27], [5.334, 10.217, 13.904], [3.457, 1.497, 5.613], [0.202, 9.781, 22.5], [3.707, 2.007, 22.708], [6.256, 8.889, 16.575], [0.826, 8.418, 13.971], [9.027, 8.923, 17.098], [7.206, 0.535, 24.089], [1.3, 5.937, 16.961], [7.201, 9.781, 22.502], [0.078, 10.496, 19.107], [7.059, 5.271, 18.941], [3.052, 5.752, 19.182], [5.453, 6.942, 24.52], [7.033, 6.527, 20.411], [3.705, 0.533, 24.087], [7.679, 7.429, 16.515], [9.146, 9.093, 19.129], [3.028, 6.897, 17.034], [1.954, 8.372, 22.985], [8.954, 3.125, 23.004], [8.952, 4.499, 24.474], [1.955, 1.685, 24.524], [8.266, 4.026, 18.015], [5.454, 8.372, 22.984], [0.55, 1.902, 20.075], [7.133, 1.599, 20.345], [3.686, 1.194, 20.566], [3.488, 2.016, 17.227], [3.837, 4.263, 20.296], [3.764, 7.32, 20.289], [7.203, 5.791, 24.099], [3.703, 5.792, 24.098], [5.576, 8.235, 20.766], [8.953, 6.94, 24.52], [5.452, 9.746, 24.451], [1.888, 7.654, 20.919], [1.952, 4.499, 24.473], [5.455, 3.124, 23.005], [10.405, 7.327, 18.846], [4.952, 2.512, 15.842], [4.272, 8.016, 18.438], [0.203, 5.791, 24.097], [10.219, 3.907, 14.663], [3.702, 4.532, 22.519], [0.205, 0.535, 24.088], [7.633, 10.373, 19.307], [7.229, 2.532, 18.704], [8.744, 5.702, 21.023], [0.203, 4.533, 22.518], [5.453, 4.5, 24.473], [7.204, 4.533, 22.518], [1.802, 0.813, 21.031], [0.204, 2.01, 22.709], [8.957, 9.744, 24.452], [1.952, 6.941, 24.518], [3.902, 2.677, 19.049], [3.704, 7.255, 22.703], [0.203, 7.254, 22.701], [8.954, 8.37, 22.985], [5.362, 2.825, 20.963], [9.084, 2.241, 20.738], [1.956, 3.124, 23.004], [8.955, 1.684, 24.526], [7.203, 7.254, 22.702], [7.206, 2.009, 22.71], [0.136, 0.555, 16.2], [5.133, 0.524, 17.512], [10.469, 6.402, 20.69], [5.457, 1.684, 24.527], [1.955, 9.746, 24.453], [5.109, 5.792, 20.747], [9.121, 8.137, 20.88], [3.699, 9.78, 22.5], [5.808, 9.4, 18.733], [9.089, 10.12, 15.454], [1.445, 1.955, 18.197], [3.086, 7.527, 15.136], [7.571, 4.208, 13.522], [1.282, 4.077, 12.588], [7.161, 4.089, 16.354], [1.024, 1.81, 13.977], [1.615, 10.294, 17.748], [4.488, 5.392, 16.646], [9.646, 8.102, 13.036], [9.077, 5.979, 17.011], [2.666, 0.475, 16.306], [5.833, 0.209, 15.712], [10.308, 4.873, 19.036], [2.271, 3.276, 16.128], [4.911, 4.44, 13.776], [2.076, 3.325, 20.843], [5.403, 0.298, 20.227], [9.393, 3.982, 13.034], [7.639, 0.914, 15.503], [7.306, 7.831, 18.709], [3.596, 4.671, 11.525], [3.034, 0.017, 18.951], [0.621, 2.516, 15.865], [5.52, 4.314, 15.599]]}, "structure_after_r2SCAN": {"cell_angstrom": [10.5, 10.5, 30.0], "elements": "Si O O O O Si O Si O O O O O O O O Si O O O O Si Si O Si Si Si Si O O O O O O O O O Si O O O Si Si O O O Si O Si Si Si Si O O Si O O O O O O O Si Si O O Si Si O Si O O O O O O O Hf O O O O O O Hf Hf Hf Hf Hf Hf Hf O O Hf Hf Hf Hf Hf Hf Hf Hf Hf Hf O O O O O Hf O O O Hf O O Hf O O O O O O O O O O O O O Hf O O Hf O O O O O Hf O O O O O Sn Sn O O O O O O Nb O Sn O O Sn O O O O O Nb O O O O Nb Nb", "tags": "00000110011001011111111110001000100000011011111001110100100101001111111022111212111212111222212111111221221221112122111222122212221122221112211211111111111111111111111111", "positions_angstrom": [[9.438, 1.567, 7.609], [3.667, 6.087, 7.769], [10.252, 8.343, 5.989], [7.912, 2.169, 7.762], [0.241, 3.894, 8.89], [2.34, 7.887, 13.58], [5.54, 2.739, 11.758], [0.986, 3.529, 7.517], [6.335, 0.138, 7.524], [6.45, 6.226, 12.181], [4.557, 0.334, 11.222], [3.45, 8.221, 9.292], [4.907, 9.695, 5.632], [1.254, 1.859, 11.226], [9.073, 8.654, 8.488], [1.736, 8.44, 17.198], [2.078, 5.219, 11.798], [7.179, 0.634, 11.428], [1.238, 5.645, 10.493], [9.568, 2.948, 17.13], [3.035, 9.082, 12.705], [6.139, 7.274, 11.008], [8.663, 0.616, 12.056], [2.286, 6.517, 12.703], [10.328, 5.059, 9.919], [6.342, 1.71, 7.879], [2.511, 9.424, 8.702], [1.383, 8.343, 6.192], [8.879, 6.093, 13.188], [2.467, 2.821, 7.639], [5.47, 8.047, 7.572], [5.261, 2.635, 7.063], [8.957, 2.105, 12.6], [9.355, 0.16, 6.829], [1.267, 4.969, 6.843], [10.402, 2.577, 6.753], [9.43, 6.233, 9.229], [3.481, 10.419, 6.044], [10.253, 1.352, 9.003], [1.708, 10.232, 9.829], [5.328, 6.55, 9.807], [2.72, 5.62, 6.522], [4.312, 3.514, 12.437], [9.487, 4.413, 11.14], [5.902, 1.792, 9.426], [5.375, 8.466, 11.734], [1.638, 2.419, 12.712], [7.583, 8.795, 6.243], [6.082, 9.27, 6.708], [5.791, 1.358, 10.956], [4.507, 9.664, 12.367], [9.009, 7.694, 9.793], [2.229, 6.995, 5.758], [9.81, 0.115, 11.06], [9.071, 9.065, 6.9], [2.196, 9.582, 5.473], [8.453, 8.112, 14.706], [1.453, 8.596, 7.798], [3.56, 4.339, 5.856], [7.499, 7.824, 10.355], [3.37, 10.364, 7.684], [9.937, 7.957, 11.104], [4.518, 7.212, 8.581], [3.714, 2.834, 6.542], [8.882, 10.008, 13.236], [6.609, 6.17, 14.914], [10.486, 6.084, 17.508], [7.27, 5.794, 13.478], [3.234, 2.398, 12.93], [0.548, 0.768, 10.267], [5.186, 10.284, 13.688], [3.457, 1.497, 5.613], [-0.075, 9.792, 22.134], [3.429, 2.019, 22.343], [6.156, 8.962, 16.353], [0.802, 8.318, 13.87], [8.838, 8.854, 17.009], [6.928, 0.546, 23.723], [1.261, 5.984, 16.563], [6.924, 9.792, 22.136], [-0.036, 10.519, 18.799], [6.828, 5.979, 17.86], [2.815, 5.802, 18.824], [5.176, 6.953, 24.154], [6.744, 6.624, 19.918], [3.427, 0.545, 23.722], [7.427, 7.279, 16.608], [8.956, 9.245, 18.953], [3.021, 6.83, 16.749], [1.676, 8.384, 22.619], [8.677, 3.137, 22.639], [8.675, 4.511, 24.108], [1.678, 1.696, 24.158], [8.218, 4.241, 17.884], [5.177, 8.383, 22.619], [0.323, 2.056, 19.599], [6.913, 1.773, 20.035], [3.452, 1.17, 20.264], [3.328, 1.983, 16.878], [3.552, 4.259, 19.917], [3.494, 7.341, 19.948], [6.926, 5.803, 23.733], [3.426, 5.803, 23.733], [5.256, 8.23, 20.514], [8.676, 6.952, 24.154], [5.175, 9.757, 24.086], [1.612, 7.628, 20.572], [1.674, 4.511, 24.108], [5.178, 3.135, 22.64], [10.248, 7.361, 18.555], [4.867, 2.4, 15.516], [4.156, 8.028, 18.138], [-0.074, 5.802, 23.732], [9.976, 3.816, 14.696], [3.424, 4.543, 22.154], [-0.073, 0.546, 23.722], [7.537, 10.676, 18.94], [6.829, 3.114, 18.683], [8.358, 5.429, 20.017], [-0.075, 4.544, 22.152], [5.176, 4.511, 24.107], [6.927, 4.545, 22.153], [1.532, 0.968, 20.626], [-0.073, 2.021, 22.343], [8.679, 9.756, 24.087], [1.675, 6.952, 24.152], [3.594, 2.662, 18.722], [3.427, 7.267, 22.337], [-0.075, 7.266, 22.335], [8.677, 8.382, 22.619], [5.029, 2.832, 20.638], [8.889, 2.369, 20.368], [1.678, 3.135, 22.639], [8.677, 1.695, 24.161], [6.926, 7.266, 22.336], [6.928, 2.021, 22.344], [-0.049, 0.439, 16.003], [4.995, 0.608, 17.254], [10.165, 6.336, 20.316], [5.179, 1.696, 24.161], [1.678, 9.758, 24.087], [4.945, 5.745, 20.198], [8.783, 7.94, 20.549], [3.422, 9.791, 22.134], [5.57, 9.551, 18.433], [8.855, 9.988, 15.353], [1.285, 1.895, 17.743], [3.166, 7.577, 14.931], [7.44, 4.165, 13.433], [1.198, 4.047, 12.607], [7.16, 3.893, 16.196], [0.816, 1.767, 13.9], [1.469, 10.2, 17.423], [4.361, 5.21, 16.475], [9.576, 8.004, 13.034], [9.082, 5.943, 16.698], [2.551, 0.386, 16.008], [5.718, 0.287, 15.46], [10.453, 4.927, 18.707], [2.081, 3.22, 15.81], [4.835, 4.415, 13.66], [1.754, 3.438, 20.481], [5.25, 0.346, 19.948], [9.271, 3.895, 12.988], [7.544, 0.909, 15.323], [7.051, 8.191, 18.648], [3.495, 4.52, 11.436], [2.875, -0.022, 18.675], [0.408, 2.44, 15.807], [5.526, 4.217, 15.453]]}, "run_times": ["melt and quench of 2 cells with the learned potential PET-MAD, 64 runs (170 atoms): 2,131 to 8,545 s each on 4 vCPUs (AMD EPYC, Intel Xeon).", "r²SCAN relaxation, 128 runs (170 atoms): 104 to 881 s each on 16 vCPUs (AMD EPYC, Intel Xeon).", "HSE06 single point, 3 runs (170 atoms): 659 to 1,040 s each on 16 vCPUs (AMD EPYC, Intel Xeon)."]}